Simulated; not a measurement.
{"material": "Zn0.67Mg0.33O with Li on 4.17% of the cation sites and compensating vacancies on 2.08% of the O sites, stress-free", "series": ["Zn0.67Mg0.33O with 2n Li on cation sites and n anion vacancies, in a cell of 48 formula units, stress-free: the number n changes"], "method": "Plane-wave PAW DFT in our DFT code, with static nuclei, in a neutral periodic cell of 48 formula units, Zn30Mg16Li2O47. Structures were searched with the learned potential PET-MAD, which also proposed the steps, and relaxed on r²SCAN+rVV10's forces at the k-point (¼, ¼, ¼). Values in r²SCAN, PBEsol and LDA are each relaxed again in that functional, on its own lattice, and HSE06's are single points on the r²SCAN+rVV10 structures. Energies, gaps and charges are taken on four k-points that include Γ, after a search for lower electronic states, which also tries spin in the main method, and in the others if the gap is narrow. A gap is between the last filled and the first empty level there, a defect's included. The smooth cutoff is centred at 570 eV, or 510 eV in HSE06. The cell's size and c/a are free, and it keeps its hexagonal shape. The cations are in one fixed quasi-random arrangement. Coordinations are Hoppe's effective ones, with their weighted bond lengths. The dopants' and vacancies' sites aren't searched again in the reversed state, so it can differ in energy. Uniform reversal is a climbing elastic band on which the columns of atoms along c are held in step. The atoms are otherwise free. A barrier is its top over the starting state. That top wasn't tested for a second unstable direction, so a lower way may lie beside it. The polarisation is half the charge that a reversal moves along c, by Berry phases. Those phases, and the images' and the reversed state's energies, are at (¼, ¼, ¼). The steepest slope is the field along c at which the band's own path would run downhill throughout. Nothing is relaxed in a field, so it only estimates the intrinsic coercive field. Real films switch by nuclei and moving walls, at lower fields. The free path holds no atoms, and its barrier depends on the cell's size. It was searched with PET-MAD, on which its way between the saddles rests. The other methods have only the saddle that is highest in the main one.", "known_errors": ["The checks against measurements give mean differences, for r²SCAN+rVV10 unless another method is named. Our marks were set beforehand. A value's is in brackets, and changes between compositions or stresses have to be within 50% of their size, with 80% going the right way.", "The polarisation, against the remanent one of AlScN, AlBN, AlYN, AlGdN, GaScN and ZnMgO films: 7% off on 15 values (mark 10%); the changes are 37% off; 6 of 6 go the right way. This met our marks.", "The steepest slope of a uniform reversal's energy against its polarisation, in stress-free cells, against alloy films' coercive fields: 4.0 times as large on 9 values (mark 50%). This missed our marks. In clamped AlScN it's 6 times. Films switch by nuclei and moving walls.", "That slope's relative changes, against those of coercive fields: the changes are 39% off; 12 of 14 go the right way. This met our marks.", "Barriers have no measured values. Other dopants weren't checked, nor the effects of vacancies.", "VASP's r²SCAN+rVV10 differs by 1% on 6 barriers (of 228 meV per formula unit on average).", "In undoped crystals, on 24 barriers (of 409 meV per formula unit on average), the differences from the RPA are 3% for r²SCAN+rVV10, 4% for r²SCAN, 8% for PBEsol, 4% for LDA and 2% for HSE06.", "The free path is searched twice, the second time harder, and the lower sound one is kept. ", "Our DFT code warns that the Berry phases' mesh is coarse, but 2×2×4 k-points changed 7 polarisations by 0.2% at most.", "Another quasi-random arrangement of the dopants changed 12 uniform barriers by 4% on average, and 19 meV per formula unit at most."], "starting_state": {"r²SCAN+rVV10": {"a_A": 3.246, "c_A": 5.147, "c_over_a": 1.585, "mean_u": 0.3861, "least_and_most_buckling_of_a_column_A": [0.19, 0.65], "volume_per_cation_site_A3": 23.48, "by_element": {"Zn": {"coordination": 3.9, "bond_A": 1.963, "bader_charge_e": 1.27}, "Mg": {"coordination": 4.0, "bond_A": 1.962, "bader_charge_e": 1.73}, "Li": {"coordination": 3.4, "bond_A": 1.933, "bader_charge_e": 0.89}, "O": {"coordination": 4.0, "bond_A": 1.963, "bader_charge_e": -1.44}}}, "gap_eV": {"r²SCAN+rVV10": 1.93, "HSE06": 3.23}}, "uniform_reversal": {"by the layered hexagonal structure": {"motion": "Each buckled layer flattens, and buckles the other way.", "barrier_meV_per_formula_unit": {"r²SCAN+rVV10": 37.4, "r²SCAN": 45.7, "PBEsol": 45.7, "LDA": 41.5, "HSE06": 54.7}, "polarisation_uC_per_cm2": {"r²SCAN+rVV10": 78.4, "r²SCAN": 78.1, "PBEsol": 78.5, "LDA": 80.5}, "steepest_slope_as_a_field_there_and_back_MV_per_cm": {"r²SCAN+rVV10": [9.9, 9.2], "r²SCAN": [11.2, 10.5], "PBEsol": [10.8, 10.0], "LDA": [10.5, 9.7]}, "reversed_state's_energy_meV_per_formula_unit": {"r²SCAN+rVV10": 4.2, "r²SCAN": 4.3, "PBEsol": 4.8, "LDA": 4.6}, "r²SCAN+rVV10": {"anions'_mean_travel_against_the_cations_A": 1.171, "effective_charge_of_an_anion_over_that_travel_e": -2.0, "images": {"charge_switched_uC_per_cm2": [0.0, 6.5, 15.3, 27.4, 43.5, 59.6, 78.0, 97.9, 115.0, 130.3, 141.8, 150.5, 156.7], "energy_meV_per_formula_unit": [0.0, 5.1, 17.9, 31.3, 37.4, 32.8, 24.3, 32.5, 37.4, 32.3, 20.3, 8.7, 4.2], "largest_force_left_eV_per_A": 0.03}}, "top": {"r²SCAN+rVV10": {"a_A": 3.382, "c_A": 4.569, "c_over_a": 1.351, "mean_u": 0.5486, "least_and_most_buckling_of_a_column_A": [-0.24, 0.01], "volume_per_cation_site_A3": 22.62, "by_element": {"Zn": {"coordination": 4.0, "bond_A": 1.986, "bader_charge_e": 1.28}, "Mg": {"coordination": 4.3, "bond_A": 1.998, "bader_charge_e": 1.74}, "Li": {"coordination": 3.3, "bond_A": 1.931, "bader_charge_e": 0.89}, "O": {"coordination": 4.1, "bond_A": 1.989, "bader_charge_e": -1.45}}}, "gap_eV": {"r²SCAN+rVV10": 1.96, "HSE06": 3.22}}}}, "lowest_free_path_found": {"search": "PET-MAD relaxed 10 paths, towards 1 reversed state. The one that was kept, by its r²SCAN+rVV10 top, began as the route by the layered hexagonal structure, taken as a moving front. It has 2 high summits in PET-MAD, of which r²SCAN+rVV10 refined 2.", "barrier_meV_per_formula_unit": {"r²SCAN+rVV10": 36.9, "r²SCAN": 45.1, "PBEsol": 45.2, "LDA": 40.9, "HSE06": 54.4}, "note": "Its columns are in step at its top, as at a saddle of uniform reversal, though a single atom can lead the motion there.", "r²SCAN+rVV10": {"barrier_eV_per_cell": 1.77, "columns_at_the_top": {"under a fifth of the way": 0, "on their way": 24, "over four fifths of the way": 0}}, "top": {"r²SCAN+rVV10": {"a_A": 3.382, "c_A": 4.565, "c_over_a": 1.35, "mean_u": 0.5474, "least_and_most_buckling_of_a_column_A": [-0.28, 0.0], "volume_per_cation_site_A3": 22.62, "by_element": {"Zn": {"coordination": 4.0, "bond_A": 1.986, "bader_charge_e": 1.28}, "Mg": {"coordination": 4.3, "bond_A": 2.0, "bader_charge_e": 1.74}, "Li": {"coordination": 3.1, "bond_A": 1.916, "bader_charge_e": 0.89}, "O": {"coordination": 4.1, "bond_A": 1.989, "bader_charge_e": -1.45}}}, "gap_eV": {"r²SCAN+rVV10": 1.97, "HSE06": 3.23}}}, "changes": {"from": "ZnO with Mg on 33.3% of the cation sites, stress-free", "the barrier to uniform reversal by the layered hexagonal structure, in meV per formula unit": {"r²SCAN+rVV10": -13.8, "r²SCAN": -14.1, "PBEsol": -13.6, "LDA": -14.9, "HSE06": -15.3, "methods_agree_on_the_sign": "yes"}, "the barrier on the lowest free path found, in meV per formula unit": {"r²SCAN+rVV10": -14.2, "r²SCAN": -14.7, "PBEsol": -14.1, "LDA": -15.4, "HSE06": -15.6, "methods_agree_on_the_sign": "yes"}, "the polarisation that reverses by the layered hexagonal structure, in μC/cm²": {"r²SCAN+rVV10": -4.1, "r²SCAN": -4.1, "PBEsol": -4.1, "LDA": -4.4, "methods_agree_on_the_sign": "yes"}}, "r²SCAN+rVV10_structure_at_the_top_by_the_layered_hexagonal_structure": {"cell_A": [[10.145, 0.0, 0.0], [0.0, 11.714, 0.0], [0.0, 0.0, 9.137]], "fractional_positions": {"Zn": "0.9991 0.9997 0.9581; 0.1632 0.2488 0.9634; 0.9951 0.1658 0.2078; 0.9998 0.9985 0.4617; 0.1661 0.2454 0.4547; 0.9940 0.1652 0.7101; 0.1942 0.4000 0.7003; 0.1648 0.9151 0.2111; 0.9997 0.5054 0.4440; 0.9967 0.6939 0.7274; 0.1667 0.9176 0.7070; 0.3308 0.1640 0.2005; 0.5008 0.4220 0.1986; 0.4966 0.2514 0.4494; 0.3330 0.5023 0.9535; 0.5048 0.7481 0.9585; 0.4980 0.9140 0.2073; 0.4978 0.7526 0.4598; 0.5039 0.9163 0.7110; 0.8291 0.2543 0.9472; 0.6700 0.1681 0.2106; 0.6671 0.9980 0.4508; 0.8328 0.2492 0.4696; 0.6610 0.1665 0.7066; 0.6745 0.5034 0.9493; 0.8368 0.9145 0.2085; 0.6652 0.4970 0.4676; 0.8412 0.7471 0.4443; 0.6692 0.6679 0.6978; 0.8277 0.9188 0.7103", "Mg": "0.1724 0.4155 0.2125; 0.9982 0.4997 0.0039; 0.1648 0.7501 0.9718; 0.1611 0.7477 0.4480; 0.3316 0.9962 0.9566; 0.5017 0.2501 0.9676; 0.3328 0.0009 0.4625; 0.3361 0.1656 0.7173; 0.5063 0.4154 0.7191; 0.3342 0.6660 0.2086; 0.3385 0.5015 0.4645; 0.3336 0.6715 0.7093; 0.6683 0.0009 0.9684; 0.8297 0.4143 0.2248; 0.8307 0.7486 0.9752; 0.6655 0.6648 0.2211", "Li": "0.0008 0.6690 0.1919; 0.8104 0.4064 0.6887", "O": "0.0002 0.0008 0.2380; 0.1665 0.2492 0.2303; 0.0015 0.1651 0.4860; 0.1643 0.4176 0.4848; 0.9987 0.9983 0.7314; 0.1638 0.2461 0.7376; 0.9954 0.1679 0.9820; 0.1663 0.4185 0.9811; 0.0035 0.4992 0.2229; 0.1645 0.7467 0.2256; 0.0001 0.6626 0.5138; 0.1667 0.9133 0.4814; 0.1720 0.7545 0.7455; 0.9989 0.6600 0.9587; 0.1650 0.9178 0.9870; 0.3330 0.0008 0.2378; 0.4960 0.2524 0.2202; 0.3331 0.1682 0.4940; 0.4994 0.4130 0.4976; 0.3340 0.9987 0.7322; 0.4993 0.2500 0.7471; 0.3317 0.1643 0.9744; 0.5006 0.4202 0.9704; 0.3352 0.4996 0.2436; 0.4978 0.7498 0.2368; 0.3294 0.6686 0.4850; 0.5008 0.9188 0.4854; 0.3345 0.5031 0.7239; 0.5025 0.7492 0.7314; 0.3343 0.6662 0.9837; 0.4988 0.9155 0.9830; 0.6664 0.9987 0.2245; 0.8338 0.2487 0.2444; 0.6613 0.1648 0.4788; 0.8387 0.4192 0.4740; 0.6654 0.0025 0.7453; 0.8291 0.2499 0.7233; 0.6687 0.1682 0.9884; 0.8344 0.4168 0.9925; 0.6637 0.4973 0.2417; 0.8381 0.7470 0.2223; 0.6694 0.6687 0.4700; 0.8322 0.9131 0.4837; 0.6698 0.5041 0.7262; 0.8233 0.7556 0.7498; 0.6650 0.6642 0.9995; 0.8350 0.9169 0.9857"}}, "run_times": ["one route's r²SCAN+rVV10 relaxations and elastic bands in our DFT code, with starts and steps from PET-MAD (95 atoms): 636 s on 8 vCPUs (AMD EPYC 9755).", "a search for paths with PET-MAD, and its r²SCAN+rVV10 saddles in our DFT code, 2 runs (95 atoms): 1,303 to 4,725 s each on 16 vCPUs (Intel Xeon 6975P-C, Intel Xeon Platinum 8488C).", "r²SCAN+rVV10 single points in our DFT code, with a search for lower electronic states and Bader charges (95 atoms): 814 s on 8 vCPUs (AMD EPYC 9755).", "the phases, bands and saddle relaxed again in r²SCAN, in our DFT code, with steps from PET-MAD (95 atoms): 425 s on 8 vCPUs (AMD EPYC 9755).", "r²SCAN single points in our DFT code, with a search for lower electronic states (95 atoms): 133 s on 8 vCPUs (AMD EPYC 9755).", "the phases, bands and saddle relaxed again in PBEsol, in our DFT code, with steps from PET-MAD (95 atoms): 508 s on 8 vCPUs (AMD EPYC 9755).", "PBEsol single points in our DFT code, with a search for lower electronic states (95 atoms): 134 s on 8 vCPUs (AMD EPYC 9755).", "the phases, bands and saddle relaxed again in LDA, in our DFT code, with steps from PET-MAD (95 atoms): 404 s on 8 vCPUs (AMD EPYC 9755).", "LDA single points in our DFT code, with a search for lower electronic states (95 atoms): 91 s on 8 vCPUs (AMD EPYC 9755).", "HSE06 single points in our DFT code, with a search for lower electronic states (95 atoms): 41 s on one H100.", "r²SCAN+rVV10 single points in our DFT code, with a search for lower electronic states and Berry phases (95 atoms): 183 s on 8 vCPUs (AMD EPYC 9755).", "r²SCAN single points in our DFT code, with a search for lower electronic states and Berry phases (95 atoms): 181 s on 8 vCPUs (AMD EPYC 9755).", "PBEsol single points in our DFT code, with a search for lower electronic states and Berry phases (95 atoms): 195 s on 8 vCPUs (AMD EPYC 9755).", "LDA single points in our DFT code, with a search for lower electronic states and Berry phases (95 atoms): 141 s on 8 vCPUs (AMD EPYC 9755)."]}